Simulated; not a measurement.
{"fragment": "NiCp", "formula": "NiC5H5", "abbreviations": {"Cp": "cyclopentadienyl, C5H5"}, "face": "NiSi(010)", "about": "Part of a network of reactions for the thermal atomic layer deposition of NiSi on itself. The slab was cut from the crystal at rev-vdW-DF2's lattice (a = 5.156, b = 3.364, c = 5.600 Å), and is 6.7 Å thick, with its lowest 40% of atoms held and Ni and Si outermost. In rev-vdW-DF2 its surface energy is 16% above that of the lowest face that was tried, (111), at chemical potentials midway between those of the film's equilibria with its two neighbouring solids. In rev-vdW-DF2's tests of this slab with Cl, CO and an adatom, a finer k-mesh than the energies' moved an energy of adsorption by up to 0.01 eV (0.9%), a wider cell (where the site was the same) by 0.05 eV (3.9%), and more held layers by 0.03 eV (2.3%), where the percentages are of those energies' mean size. Large adsorbates in the wide cell also shift the top atoms sideways, by up to 0.5 Å, which those tests don't cover. ", "method": "Plane-wave PAW DFT. rev-vdW-DF2 made the structures and vibrations, from starts that learned potentials proposed, and r²SCAN+rVV10, optB88-vdW and RPBE are single points on those structures. optB88-vdW is close kin to rev-vdW-DF2, so their agreement shows little, and RPBE has no dispersion, so it binds large fragments too weakly. A star marks what is adsorbed. Each fragment is alone in its cell on a clean face, where a film that grows is crowded and rough. Energies are electronic, with no zero-point energy unless they say so. The slab is Ni40Si40, with its lowest 32 atoms held, in a cell of 1.16 nm² by 22.5 Å, with a dipole correction. Its k-mesh is 2×2 shifted for structures and 3×3 shifted for energies, which are extrapolated from a Gaussian smearing of 0.2 eV. Each energy had a search for lower electronic states. rev-vdW-DF2's also tested for a magnet, and the other methods have spin only where it found one. Free molecules and solids were relaxed in rev-vdW-DF2 too, in cells and meshes of their own, and each method has one cutoff for them and the slab. Atoms count as bonded within 1.22 times the sum of their covalent radii plus 0.1 Å, and hollows of different stacking aren't told apart. Wavenumbers are with the slab held still, so by the reduced mass the stretch of a bond to one of its atoms is too low, by up to about half where that atom is much the lighter.", "search": "The learned potential PET-MAD relaxed 112 starts, which were made by docking it at random sites. It then tried 96 changes to the lowest. Another learned potential relaxed 144 more starts. DFT relaxed 4 of the proposed structures.", "known_errors": ["Against 9 binding energies of H, O and small molecules on Ru, Rh and Ir, derived from measurements, the mean absolute error was 0.33 eV (29% of the mean size) in rev-vdW-DF2, 0.49 (43%) in r²SCAN+rVV10, 0.33 (29%) in optB88-vdW and 0.29 (25%) in RPBE. In rev-vdW-DF2, all of them were too strong. RPBE's error is mostly that of NH₃ and two alkanes, which it binds too weakly or not at all. In rev-vdW-DF2, 7 differences between them of over 0.2 eV (0.61 on average) were 25% off, and 100% had the right sign. So rev-vdW-DF2 missed our pass mark (0.2 eV and 25%, with differences under 50% off and 85% right in sign). Trends between faces are barely tested. No measured case had a halogen, a precursor or a large ligand, or was on Mo or a compound.", "In all 26 whole reactions that were checked against tabulated enthalpies (of metal halides, carbonyls and RuO₄), all four methods put the way from the gaseous precursor to the film too far uphill, by a mean 1.6 to 1.9 eV a molecule (47% to 57% of the mean size). Their spread doesn't show this error, and how it's shared among the steps is unknown.", "A random 75 early fragments were searched again, about three times as hard and from another seed. In rev-vdW-DF2 that found a state over 0.1 eV lower (3% of a mean formation energy) in 6 of them, by at most 0.8 eV. The larger ones among them had had about 50 to 65 starts on PET-MAD, where later ones have 112."], "formation_energy_eV": {"reaction": "Ni(solid) + 5 CH4(g) → Ni(Cp)* + 7.5 H2(g)", "rev-vdW-DF2": 4.0, "r²SCAN+rVV10": 4.46, "optB88-vdW": 4.13, "RPBE": 5.57, "range": "1.57 eV, 35% of their mean size (0.46 eV without RPBE)", "signs": "agree"}, "in_rev-vdW-DF2": {"bonded": "Ni to 3 Ni and 3 Si; C to 1 Ni (×2); C to 1 Si", "bonds_to_the_slab_Å": {"Ni1–Si(s)": [2.21, 2.24, 2.35], "Ni1–Ni(s)": [2.53, 2.61, 2.62], "C2–Ni(s)": [2.17], "C4–Ni(s)": [2.15], "C6–Si(s)": [1.95]}, "own_bonds_Å": {"C2–C4": 1.41, "C4–C6": 1.52, "Ni1–C8": 2.19, "C6–C8": 1.5, "Ni1–C10": 2.05, "C2–C10": 1.46, "C8–C10": 1.42}, "bader_charge_e": -0.87, "bader_charges_e": {"Ni1": -0.17, "C2": -0.09, "C4": -0.13, "C6": -0.56, "C8": -0.12, "C10": -0.1}, "work_function_eV": {"clean": 5.01, "with_it": 4.25}, "d_band_centre_of_the_bonded_atoms_when_clean_eV": -2.11, "largest_move_of_a_slab_atom_Å": 0.65, "poses_and_their_eV_above_it_on_the_structures_mesh": [["Ni to 3 Ni and 3 Si; C to 1 Ni (×2); C to 1 Si", 0.0], ["Ni to 4 Ni and 3 Si; C to 1 Ni; C to 1 Si (×2)", 0.12], ["Ni to 4 Ni and 3 Si; C to 1 Si; C to 1 Ni", 0.13], ["Ni to 4 Ni and 3 Si; C to 1 Si", 0.17]], "structure_Å": "Ni1 0.00 0.00 0.50; C2 -1.71 -0.98 2.43; H3 -2.62 -0.53 2.82; C4 -1.53 -2.35 2.15; H5 -2.25 -3.14 2.37; C6 -0.05 -2.62 1.93; H7 0.39 -3.46 2.49; C8 0.59 -1.28 2.17; H9 1.64 -1.19 2.47; C10 -0.41 -0.33 2.48; H11 -0.23 0.63 2.98; Si(s) -1.22 0.00 -1.51; Ni(s) 1.13 1.12 -1.58; Ni(s) 0.55 -1.45 -1.60; Si(s) 2.08 -0.46 -0.08; Si(s) -0.26 2.17 0.01; Ni(s) -2.14 -1.35 0.34; Si(s) -0.30 -2.92 0.02"}, "run_times": ["a search for a fragment's poses with the learned potential PET-MAD (91 atoms): 571 s on 16 vCPUs (AMD EPYC).", "relaxations with a learned potential, and not DFT (91 atoms): 19 s on one shared H100.", "rev-vdW-DF2 relaxation of a slab, 5 runs (80 to 91 atoms): 40 to 255 s each on 16 vCPUs (AMD EPYC, Intel Xeon).", "rev-vdW-DF2 single point on a slab, with a search for lower electronic states, 3 runs (80 to 91 atoms): 25 to 343 s each on 16 vCPUs (AMD EPYC, Intel Xeon).", "r²SCAN+rVV10 single point on a slab, with a search for lower electronic states, 2 runs (80 to 91 atoms): 166 to 243 s each on 16 vCPUs (AMD EPYC, Intel Xeon).", "optB88-vdW single point on a slab, with a search for lower electronic states, 2 runs (80 to 91 atoms): 48 to 64 s each on 16 vCPUs (AMD EPYC, Intel Xeon).", "RPBE single point on a slab, with a search for lower electronic states, 2 runs (80 to 91 atoms): 28 to 49 s each on 16 vCPUs (AMD EPYC, Intel Xeon).", "rev-vdW-DF2 force constants of an adsorbate by finite differences in the DFT code, 2 runs (91 atoms): 667 to 1,413 s each on 16 vCPUs (Intel Xeon)."]}